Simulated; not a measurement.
{"formula": "Li4PbTiO6", "space_group": "C2", "property": "relaxed structure and formation energy", "method": {"name": "r²SCAN", "program": "our DFT code", "known_error": "On oxides and halides in our tests, it missed measured formation enthalpies by 0.07 eV per atom and volumes by 1% on average. Its competing phases and elements may have used any of our builds. Put on one zero, their energies agreed within 0.13 meV per atom in nine of ten, but about one magnetic run in fifty ended in another state."}, "notes": ["A learned potential took the relaxation's first steps, and DFT finished it. No distortion of lower symmetry was looked for, except any that an order of spins or orbitals brings, so the crystal may be unstable against one.", "The values with spin–orbit coupling rest on a further run, with no atom moved. All the others leave it out. In our tests on six compounds, our DFT code and VASP differed by 0.01 eV per atom on average in the coupling's effect on the formation energy.", "The hull is built from a list of measured and predicted phases of these elements, in the same method. Most of those were relaxed by a learned potential and then loosely by DFT, which in a few left the potential's cell as it was.", "In our tests the cohesive energies of 22 transition metals missed by 0.4 eV per atom on average, and a compound carries its elements' errors in proportion.", "Without spin–orbit coupling, which lowers free atoms of Tl, Pb, Bi and Po, the cohesive energy is too high.", "A label such as Li1 counts that element's sites, in the structure's order.", "The formation energy is relative to bcc Li, fcc Pb, ω-Ti (lower in r²SCAN than its usual form) and O₂ molecules.", "Our list of phases has no other structure of this formula, so none was compared.", "The gap in r²SCAN is typically 20 to 30% too narrow, by our tests."], "values": {"formation_energy_eV_per_atom": -2.178, "energy_above_hull_meV_per_atom": 49, "cohesive_energy_eV_per_atom": 4.75, "band_gap_eV": 2.75, "gap_is_direct": false, "least_direct_gap_eV": 2.91, "density_g_per_cm3": 5.29, "volume_Å3_per_atom": 9.91, "magnetic_order": "none", "formation_energy_with_spin_orbit_eV_per_atom": -2.158, "band_gap_with_spin_orbit_eV": 2.75, "least_direct_gap_with_spin_orbit_eV": 2.92, "dimensions_of_bonding": 3, "is_polar": true, "nearest_neighbours_Å": {"Ti–O": 1.95, "Li–O": 2.02, "Pb–O": 2.15}, "neighbours": {"Li1, Li2 and Li4": "6 O at 2.07 to 2.30 Å [LiO₆ octahedron, uneven bonds, angles 79 to 103°]", "Li3": "6 O (2 at 2.02, 2 at 2.08 and 2 at 2.51 Å) [LiO₆ octahedron, uneven bonds, angles 80 to 98°]", "Pb": "6 O (2 at 2.15 and 4 at 2.17 Å) [PbO₆ octahedron, angles 80 to 95°]", "Ti": "6 O (2 at 1.95, 2 at 1.98 and 2 at 2.02 Å) [TiO₆ octahedron]", "O1 and O2": "1 Ti at 1.98 to 2.02 Å, 4 Li at 2.02 to 2.30 Å and 1 Pb at 2.15 to 2.17 Å", "O3": "1 Ti at 1.95 Å, 4 Li (3 at 2.11 to 2.23 and 1 at 2.51 Å) and 1 Pb at 2.17 Å"}, "shortest_distances_of_other_pairs_Å": {"Li–Li": 2.87, "Li–Ti": 2.92, "Li–Pb": 3.03, "Pb–Ti": 3.05}, "lowest_mixture_of_other_formulas": [{"formula": "Li2PbO3", "space_group": "C2/c", "share_of_atoms": 0.5, "formation_energy_eV_per_atom": -1.583, "structure_is_from": "the Materials Project"}, {"formula": "Li2TiO3", "space_group": "C2/c", "share_of_atoms": 0.5, "formation_energy_eV_per_atom": -2.871, "structure_is_from": "the Materials Project"}], "energy_above_that_mixture_meV_per_atom": 49}, "structure": {"cell": {"a": 5.275, "b": 9.208, "c": 5.183, "beta": 109.12}, "sites": [["Li", "2a", 0, 0, 0], ["Li", "2a", 0, 0.3161, 0], ["Li", "2a", 0, 0.6882, 0], ["Li", "2b", 0, 0.1669, 0.5], ["Pb", "2b", 0, 0.5, 0.5], ["Ti", "2b", 0, 0.8343, 0.5], ["O", "4c", 0.2325, 0.8326, 0.2688], ["O", "4c", 0.2258, 0.6767, 0.7393], ["O", "4c", 0.2299, 0.9802, 0.7363]], "relaxed_in": "r²SCAN", "before_relaxation": {"source": "a calculated one from the Open Quantum Materials Database", "space_group": "C2", "cell": {"a": 5.283, "b": 9.159, "c": 5.181, "beta": 109.73}, "sites": [["Li", "2a", 0, 0, 0], ["Li", "2a", 0, 0.3163, 0], ["Li", "2a", 0, 0.6785, 0], ["Li", "2b", 0, 0.1637, 0.5], ["Pb", "2b", 0, 0.4972, 0.5], ["Ti", "2b", 0, 0.8319, 0.5], ["O", "4c", 0.2307, 0.8287, 0.2658], ["O", "4c", 0.232, 0.6746, 0.7431], ["O", "4c", 0.2325, 0.981, 0.7418]]}}, "notes_on_the_results": {"notes": ["Through their 6 O, Li1 to Li3 each share edges with 8 Li, 2 Pb and 2 Ti, and corners with 2 Li (Li–O–Li 172 to 174°), 2 Pb and 2 Ti. Through its 6 O, Li4 shares edges with 6 Li, 3 Pb and 3 Ti, and corners with 6 Li (Li–O–Li 172 to 174°). Through its 6 O, Pb shares edges with 9 Li and 3 Ti, and corners with 6 Li. Through its 6 O, Ti shares edges with 9 Li and 3 Pb, and corners with 6 Li.", "No moments survive from a start with parallel spins.", "The band gap is indirect, from a point near k = (0.43, 0, −0.6) to Γ. The least direct gap lies at Γ. Here k is in the reciprocal axes of the conventional cell."]}, "run_times": {"relaxation_and_ground_state": ["The learned potential PET-MAD, first guess at the structure, which DFT may not use (12 atoms): 8 s on 4 vCPUs (AMD EPYC).", "Our DFT code, r²SCAN single point, 3 runs (12 atoms): from 8 s (60 k-points) to 36 s (288 k-points) on 4 vCPUs (Intel Xeon), summing to 62 s.", "Our DFT code, r²SCAN relaxation (12 atoms, 80 k-points, 7 steps): 18 s on 4 vCPUs (Intel Xeon).", "Our DFT code, r²SCAN single point with band energies (12 atoms, 80 k-points, bands at 150 k-points): 8 s on 16 vCPUs (Intel Xeon).", "Our DFT code, r²SCAN single point with band energies, 2 runs (12 atoms, 80 k-points): 11 s (bands at 10 k-points) and 12 s (bands at 20 k-points) on 4 vCPUs (Intel Xeon).", "Our DFT code, r²SCAN+SOC single point with band energies (12 atoms, 60 k-points, bands at 11 k-points): 16 s on 16 vCPUs (Intel Xeon).", "Together these used 14 vCPU-minutes."]}}